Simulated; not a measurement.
{"material": "monolayer MoSi₂N₄ on Nb₂CS₂", "family": "contacts to monolayer semiconductors", "design": {"channel": "MoSi2N4", "contact": "Nb2CS2", "face": null}, "system": "monolayer MoSi₂N₄ on Nb₂CS₂", "channel": "MoSi₂N₄", "contact": "Nb₂CS₂", "contact_structure": "sulfur-ended MXene", "contact_face": "(0001)", "method": "One unstrained sheet on a slab of the contact, relaxed in r²SCAN+rVV10 by our DFT code, with 0.1 eV of Gaussian smearing, from a structure that the learned potential PET-MAD had chosen and relaxed. The free sheet's HSE06 band edges, with spin–orbit shifts from r²SCAN in VASP, are placed by the electrostatic potential at the sheet's innermost atoms. The values are the cells' weighted mean.", "check_against_measurements": {"summary": "Against published spectra of 18 monolayers on clean conductors (such as those of Bruix et al.), hole barriers were 0.20 eV off (root mean square, and 0.64 at worst), and the change from one channel to another 0.13 eV off, while three monolayer transistors' electron barriers (Xing et al. and Liu et al.) were 0.16 to 0.63 eV under the calculated ones. The change from one contact to another is much less sure: in those spectra it was 0.23 eV off, no better than predicting no change (0.20), and in devices, mostly of thicker flakes that were calculated as one sheet, it was 0.34 eV off against 0.42, a gain that rests on one laboratory's series, with only 5 of 14 large calculated changes measured at half their size or more. One more measured contact gave no result, as its relaxation didn't settle. A later comparison, with one spectrum each of MoSSe, WSSe, PtTe₂, phosphorene, arsenene and PbI₂ (such as that of Sakano et al.), was worse: their hole barriers were 0.38 eV off (0.73 for phosphorene), and a change of channel 0.41 eV, against 0.73 for predicting none. Beyond those, only the dichalcogenides of Mo and W, PtSe₂, InSe and GaSe were compared. The other properties, the metallic compounds and most of the other contacts weren't.", "properties": {"electron barrier": {"bar": "missed, with an error of 0.23 eV in a change of contact in spectra, against 0.20 for predicting no change, though it met the bar in devices and, over all the spectra, for a change of channel", "least_change_taken_as_resolved": "0.45 eV"}, "hole barrier": {"bar": "missed, with an error of 0.23 eV in a change of contact in spectra, against 0.20 for predicting no change, though it met the bar in devices and, over all the spectra, for a change of channel", "least_change_taken_as_resolved": "0.45 eV"}}, "failed": {"a barrier's change between two contacts, against spectra": "an error in a change of 0.23 eV, against a bar of 0.40 and 0.20 for predicting no change, though it beat that against devices"}}, "limits": "This is an ideal, clean and static contact to an undoped sheet, unlike a metal that is evaporated straight onto one. The free sheet's edges are moved rigidly, which leaves out the contact's screening of the gap and the mixing of their states. Barriers read from transistors can be far lower. Only pure Fe, Co and Ni have spin, and no charge density wave is looked for, though a contact's free top layer can relax into one. The sheet can shift one thin slab's work function by up to about 0.3 eV.", "definitions": "The electron barrier is the sheet's conduction edge less the Fermi level, and the hole barrier the Fermi level less its valence edge. The spacing is between the two facing planes of atoms. The work of separation parts the two without letting either relax.", "free_sheet": {"structure": "MoSi₂N₄ type (α₁)", "lattice_A": [2.889, 2.889], "ionisation_energy_eV": 5.873, "electron_affinity_eV": 3.496}, "values": {"electron_barrier_eV": 1.916, "hole_barrier_eV": 0.461, "work_function_of_slab_underside_eV": 5.772, "vacuum_level_change_on_adding_sheet_eV": -0.365, "rigid_work_of_separation_J_per_m2": 0.33, "spacing_between_outer_planes_A": 3.26}, "cells": [{"contact_thickness": "2 layers", "contact_strains": [-0.0009, -0.0009], "area_A2": 65.07, "weight": 1, "values": {"electron_barrier_eV": 1.916, "hole_barrier_eV": 0.461, "work_function_of_slab_underside_eV": 5.772, "vacuum_level_change_on_adding_sheet_eV": -0.365, "rigid_work_of_separation_J_per_m2": 0.33, "spacing_between_outer_planes_A": 3.26}, "largest_force_eV_per_A": 0.004, "structure_from_learned_potential": {"cell_A": [[8.668, 0.0, 0.0], [-4.334, 7.507, 0.0], [0.0, 0.0, 38.858]], "symbols": ["Mo", "N", "Si", "N", "N", "Si", "N", "Mo", "N", "Si", "N", "N", "Si", "N", "Mo", "N", "Si", "N", "N", "Si", "N", "Mo", "N", "Si", "N", "N", "Si", "N", "Mo", "N", "Si", "N", "N", "Si", "N", "Mo", "N", "Si", "N", "N", "Si", "N", "Mo", "N", "Si", "N", "N", "Si", "N", "Mo", "N", "Si", "N", "N", "Si", "N", "Mo", "N", "Si", "N", "N", "Si", "N", "S", "S", "S", "S", "S", "S", "S", "Nb", "Nb", "Nb", "Nb", "Nb", "Nb", "Nb", "C", "C", "C", "C", "C", "C", "C", "Nb", "Nb", "Nb", "Nb", "Nb", "Nb", "Nb", "S", "S", "S", "S", "S", "S", "S", "S", "S", "S", "S", "S", "S", "S", "Nb", "Nb", "Nb", "Nb", "Nb", "Nb", "Nb", "C", "C", "C", "C", "C", "C", "C", "Nb", "Nb", "Nb", "Nb", "Nb", "Nb", "Nb", "S", "S", "S", "S", "S", "S", "S"], "positions_A": [[0.59, 3.22, 28.357], [0.589, 4.888, 29.618], [0.59, 4.886, 31.352], [2.035, 4.052, 31.858], [0.589, 4.89, 27.099], [0.59, 4.891, 25.355], [2.034, 4.058, 24.868], [-0.855, 5.722, 28.357], [-0.856, 7.39, 29.619], [-0.855, 7.388, 31.353], [0.59, 6.554, 31.858], [-0.857, 7.393, 27.102], [-0.856, 7.397, 25.36], [0.585, 6.561, 24.876], [-2.301, 8.224, 28.357], [-2.301, 9.893, 29.618], [-2.3, 9.89, 31.353], [-0.854, 9.057, 31.858], [-2.301, 9.895, 27.099], [-2.299, 9.898, 25.356], [-0.851, 9.067, 24.877], [3.479, 3.22, 28.357], [3.478, 4.888, 29.618], [3.479, 4.886, 31.353], [4.924, 4.052, 31.858], [3.479, 4.889, 27.097], [3.481, 4.889, 25.351], [4.929, 4.056, 24.87], [2.035, 5.721, 28.357], [2.034, 7.39, 29.619], [2.035, 7.388, 31.353], [3.48, 6.554, 31.858], [2.033, 7.391, 27.102], [2.034, 7.39, 25.36], [3.477, 6.558, 24.869], [0.59, 8.224, 28.359], [0.589, 9.893, 29.619], [0.59, 9.89, 31.353], [2.035, 9.057, 31.858], [0.59, 9.895, 27.103], [0.594, 9.897, 25.361], [2.037, 9.058, 24.877], [6.369, 3.221, 28.358], [6.368, 4.888, 29.618], [6.368, 4.886, 31.353], [7.814, 4.052, 31.858], [6.369, 4.891, 27.097], [6.371, 4.894, 25.351], [7.814, 4.057, 24.868], [4.924, 5.722, 28.356], [4.923, 7.391, 29.618], [4.924, 7.388, 31.353], [6.369, 6.554, 31.858], [4.922, 7.392, 27.097], [4.922, 7.395, 25.351], [6.368, 6.564, 24.869], [3.48, 8.224, 28.357], [3.479, 9.893, 29.618], [3.479, 9.89, 31.353], [4.924, 9.057, 31.858], [3.479, 9.895, 27.099], [3.481, 9.896, 25.356], [4.925, 9.063, 24.868], [0.004, 0.0, 21.556], [3.091, 1.066, 21.552], [0.617, 3.216, 21.556], [-1.86, 5.355, 21.555], [6.188, 2.148, 21.552], [3.709, 4.291, 21.555], [1.242, 6.432, 21.552], [4.954, 5.718, 19.93], [-0.618, 6.789, 19.931], [1.239, 1.429, 19.929], [-1.238, 3.574, 19.929], [6.813, 0.358, 19.931], [4.333, 2.502, 19.931], [1.858, 4.646, 19.929], [-2.478, 7.15, 18.748], [4.952, 0.716, 18.749], [2.475, 2.861, 18.748], [-0.002, 5.005, 18.748], [-0.62, 1.788, 18.748], [5.57, 3.933, 18.748], [3.094, 6.078, 18.748], [-0.001, -0.0, 17.564], [3.094, 1.072, 17.564], [0.618, 3.217, 17.563], [-1.859, 5.362, 17.564], [6.19, 2.145, 17.564], [3.713, 4.289, 17.564], [1.237, 6.434, 17.564], [4.953, 5.719, 15.943], [-0.619, 6.792, 15.943], [1.238, 1.43, 15.943], [-1.238, 3.575, 15.943], [6.81, 0.358, 15.943], [4.334, 2.502, 15.943], [1.857, 4.647, 15.943], [0.0, 0.0, 12.621], [3.096, 1.072, 12.621], [0.619, 3.217, 12.621], [-1.857, 5.362, 12.621], [6.191, 2.145, 12.621], [3.715, 4.29, 12.621], [1.238, 6.434, 12.621], [4.953, 5.719, 10.999], [-0.619, 6.792, 10.999], [1.238, 1.43, 10.999], [-1.238, 3.575, 10.999], [6.81, 0.358, 10.999], [4.334, 2.502, 10.999], [1.857, 4.647, 10.999], [-2.476, 7.149, 9.808], [4.953, 0.715, 9.808], [2.476, 2.86, 9.808], [0.0, 5.004, 9.808], [-0.619, 1.787, 9.808], [5.572, 3.932, 9.808], [3.096, 6.077, 9.808], [0.0, 0.0, 8.625], [3.096, 1.072, 8.625], [0.619, 3.217, 8.625], [-1.857, 5.362, 8.625], [6.191, 2.145, 8.625], [3.715, 4.29, 8.625], [1.238, 6.434, 8.625], [4.953, 5.719, 7.0], [-0.619, 6.792, 7.0], [1.238, 1.43, 7.0], [-1.238, 3.575, 7.0], [6.81, 0.358, 7.0], [4.334, 2.502, 7.0], [1.857, 4.647, 7.0]]}, "structure_after_dft": {"cell_A": [[8.668, 0.0, 0.0], [-4.334, 7.507, 0.0], [0.0, 0.0, 38.858]], "symbols": ["Mo", "N", "Si", "N", "N", "Si", "N", "Mo", "N", "Si", "N", "N", "Si", "N", "Mo", "N", "Si", "N", "N", "Si", "N", "Mo", "N", "Si", "N", "N", "Si", "N", "Mo", "N", "Si", "N", "N", "Si", "N", "Mo", "N", "Si", "N", "N", "Si", "N", "Mo", "N", "Si", "N", "N", "Si", "N", "Mo", "N", "Si", "N", "N", "Si", "N", "Mo", "N", "Si", "N", "N", "Si", "N", "S", "S", "S", "S", "S", "S", "S", "Nb", "Nb", "Nb", "Nb", "Nb", "Nb", "Nb", "C", "C", "C", "C", "C", "C", "C", "Nb", "Nb", "Nb", "Nb", "Nb", "Nb", "Nb", "S", "S", "S", "S", "S", "S", "S", "S", "S", "S", "S", "S", "S", "S", "Nb", "Nb", "Nb", "Nb", "Nb", "Nb", "Nb", "C", "C", "C", "C", "C", "C", "C", "Nb", "Nb", "Nb", "Nb", "Nb", "Nb", "Nb", "S", "S", "S", "S", "S", "S", "S"], "positions_A": [[0.588, 3.218, 28.25], [0.588, 4.886, 29.494], [0.588, 4.886, 31.228], [2.033, 4.052, 31.724], [0.588, 4.886, 27.006], [0.587, 4.886, 25.27], [2.032, 4.053, 24.775], [-0.857, 5.721, 28.25], [-0.857, 7.389, 29.494], [-0.857, 7.389, 31.229], [0.588, 6.555, 31.725], [-0.858, 7.389, 27.008], [-0.858, 7.391, 25.274], [0.584, 6.555, 24.786], [-2.302, 8.223, 28.25], [-2.301, 9.891, 29.494], [-2.301, 9.891, 31.228], [-0.857, 9.057, 31.725], [-2.302, 9.892, 27.006], [-2.302, 9.892, 25.27], [-0.854, 9.06, 24.786], [3.477, 3.218, 28.25], [3.478, 4.886, 29.493], [3.477, 4.886, 31.228], [4.922, 4.053, 31.725], [3.477, 4.886, 27.004], [3.478, 4.885, 25.267], [4.925, 4.052, 24.778], [2.033, 5.72, 28.25], [2.033, 7.388, 29.494], [2.033, 7.389, 31.229], [3.477, 6.554, 31.725], [2.032, 7.387, 27.008], [2.032, 7.386, 25.274], [3.475, 6.553, 24.777], [0.588, 8.223, 28.251], [0.588, 9.891, 29.494], [0.588, 9.891, 31.229], [2.033, 9.057, 31.725], [0.589, 9.892, 27.008], [0.59, 9.891, 25.274], [2.034, 9.053, 24.786], [6.367, 3.219, 28.25], [6.366, 4.887, 29.493], [6.366, 4.887, 31.228], [7.811, 4.052, 31.724], [6.367, 4.887, 27.004], [6.368, 4.888, 25.267], [7.811, 4.052, 24.775], [4.922, 5.721, 28.248], [4.922, 7.388, 29.493], [4.922, 7.389, 31.228], [6.366, 6.555, 31.725], [4.921, 7.389, 27.004], [4.92, 7.389, 25.267], [6.366, 6.558, 24.777], [3.477, 8.223, 28.25], [3.477, 9.891, 29.494], [3.477, 9.891, 31.228], [4.922, 9.057, 31.724], [3.478, 9.891, 27.006], [3.478, 9.89, 25.27], [4.923, 9.057, 24.775], [0.003, 0.003, 21.522], [3.092, 1.069, 21.517], [0.619, 3.217, 21.522], [-1.856, 5.358, 21.522], [6.19, 2.15, 21.517], [3.71, 4.29, 21.522], [1.243, 6.433, 21.517], [4.953, 5.719, 19.902], [-0.619, 6.79, 19.9], [1.237, 1.431, 19.898], [-1.236, 3.575, 19.898], [6.812, 0.358, 19.9], [4.333, 2.503, 19.9], [1.857, 4.645, 19.898], [-2.476, 7.149, 18.71], [4.953, 0.715, 18.71], [2.477, 2.859, 18.709], [-0.0, 5.005, 18.709], [-0.62, 1.787, 18.709], [5.572, 3.932, 18.71], [3.096, 6.077, 18.71], [0.0, 0.0, 17.517], [3.095, 1.073, 17.517], [0.619, 3.217, 17.517], [-1.857, 5.362, 17.517], [6.192, 2.145, 17.517], [3.714, 4.289, 17.517], [1.238, 6.434, 17.517], [4.953, 5.719, 15.896], [-0.619, 6.792, 15.896], [1.238, 1.43, 15.896], [-1.238, 3.575, 15.896], [6.81, 0.358, 15.896], [4.334, 2.502, 15.896], [1.857, 4.647, 15.896], [0.0, 0.0, 12.888], [3.096, 1.072, 12.888], [0.619, 3.217, 12.888], [-1.857, 5.362, 12.888], [6.191, 2.145, 12.888], [3.715, 4.29, 12.888], [1.238, 6.434, 12.888], [4.953, 5.719, 11.266], [-0.619, 6.792, 11.266], [1.238, 1.43, 11.266], [-1.238, 3.575, 11.266], [6.81, 0.358, 11.266], [4.334, 2.502, 11.266], [1.857, 4.647, 11.266], [-2.476, 7.149, 10.073], [4.953, 0.715, 10.073], [2.476, 2.86, 10.073], [0.0, 5.004, 10.073], [-0.619, 1.787, 10.073], [5.572, 3.932, 10.073], [3.096, 6.077, 10.073], [0.0, 0.0, 8.883], [3.096, 1.072, 8.883], [0.619, 3.217, 8.883], [-1.857, 5.362, 8.883], [6.191, 2.145, 8.883], [3.715, 4.29, 8.883], [1.238, 6.434, 8.883], [4.953, 5.719, 7.261], [-0.619, 6.792, 7.261], [1.238, 1.43, 7.261], [-1.238, 3.575, 7.261], [6.81, 0.358, 7.261], [4.334, 2.502, 7.261], [1.857, 4.647, 7.261]]}}], "notes_on_the_results": {"notes": ["in the slab's own method the sheet's valence edge lies at −0.06 eV from the Fermi level, so with 0.1 eV of smearing holes enter that band and hold the Fermi level there; the hole barrier uses HSE06's edge with its spin–orbit shift, which lies at −0.40 eV from that one"]}, "run_times": ["starting structure from the learned potential PET-MAD (133 atoms): 93 s on 16 vCPUs (AMD EPYC).", "r²SCAN+rVV10 relaxation in our DFT code (133 atoms): 481 s on 60 vCPUs (AMD EPYC).", "r²SCAN+rVV10 single point in our DFT code (133 atoms): 176 s on 60 vCPUs (AMD EPYC).", "r²SCAN+rVV10 single points on the whole and its two parts in our DFT code (133 atoms): 210 s on 60 vCPUs (AMD EPYC)."]}